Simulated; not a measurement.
{"formula": "Ba2In2Ge2As", "space_group": "C2/m", "property": "orbital make-up of the electronic states", "method": {"name": "r²SCAN, with Löwdin's projections of the states", "program": "our DFT code", "known_error": "In our tests on 61 crystals, our DFT code and VASP agreed within 0.05 eV on a centre and 1 point on a share nine times in ten, but another choice of orbitals often changes a share by 10 to 60% of itself, and typically moves a centre by 0.1 eV, or by 0.3 for an early metal's d and 0.7 for a metal's p."}, "notes": ["Our DFT code projects the states on free atoms' orbitals, made orthogonal by Löwdin's method, and our own script averages over energy, so counts and shares are approximate.", "A shell's centre is the mean energy of the middle 80% of its filled states, over all its element's atoms, and its marks are the means around their 10% and 90% points. Its count includes its share of the bonds, so a formally empty shell has one too.", "Energies are from the Fermi level, and states are counted down to −17 eV. A shell may have gaps between its marks, so its centre is a mean and needn't be a level. Weight in a distant band can pull a mark far out, and the centre too.", "Densities of states are of both spins, and are converged to about 5%, except beside narrow peaks and in dips. Those at the Fermi level are averaged over about 0.1 eV, so beside a steep edge they take in its tail.", "The rest of the states lies in shells that aren't named, such as most elements' outer s, or in no orbital, as between the atoms. Most metals' empty p shells aren't projected on, so their neighbours' counts and shares take in part of that weight.", "The empty d shell of Ba is projected on for the shares, and not for the counts.", "The d shell of Ba is wide enough to take in part of the neighbours' states, so its weight at the Fermi level can be too high.", "These states are calculated without spin–orbit coupling, which would split Ba 5p and In 5p."], "structure": {"cell": {"a": 16.404, "b": 4.25, "c": 6.525, "beta": 107.39}, "sites": [["Ba", "4i", 0.3714, 0, 0.7074], ["In", "4i", 0.1004, 0, 0.7451], ["Ge", "4i", 0.2674, 0, 0.1367], ["As", "2a", 0, 0, 0]], "relaxed_in": "r²SCAN", "starting_structure": "a calculated one from the Alexandria database"}, "values": {"filled_shells": {"Ba 5p": {"electrons_per_atom": 6.0, "centre_eV": -13.47, "lower_mark_eV": -13.7, "upper_mark_eV": -12.8}, "In 5s": {"electrons_per_atom": 1.4, "centre_eV": -4.5, "lower_mark_eV": -8.5, "upper_mark_eV": -1.0}, "In 5p": {"electrons_per_atom": 1.8, "centre_eV": null, "lower_mark_eV": null, "upper_mark_eV": -0.5}, "Ge 4s": {"electrons_per_atom": 1.6, "centre_eV": -7.8, "lower_mark_eV": -10.3, "upper_mark_eV": -3.4}, "Ge 4p": {"electrons_per_atom": 3.0, "centre_eV": -2.33, "lower_mark_eV": null, "upper_mark_eV": -0.5}, "As 4s": {"electrons_per_atom": 1.6, "centre_eV": -9.97, "lower_mark_eV": -12.0, "upper_mark_eV": -7.4}, "As 4p": {"electrons_per_atom": 4.4, "centre_eV": -1.74, "lower_mark_eV": -5.1, "upper_mark_eV": -0.6}}, "states_at_the_fermi_level_per_eV_per_atom": 0.25, "mean_states_per_eV_per_atom_in_ranges_from_the_fermi_level": {"−1.5 to 0 eV": 0.67, "−0.3 to 0 eV": 0.38, "0 to 0.3 eV": 0.18, "0 to 1.5 eV": 0.32}, "shares_at_the_fermi_level_percent": {"Ge 4p": 29, "In 5p": 24, "Ba 5d": 18, "In 5s": 13, "As 4p": 10, "Ge 4s": 2, "the rest": 4}, "states_at_the_fermi_level_per_eV_per_atom_of_its_element": {"Ba 5d": 0.16, "In 5s": 0.11, "In 5p": 0.21, "Ge 4s": 0.021, "Ge 4p": 0.26, "As 4s": 0.003, "As 4p": 0.18}}, "ground_state": {"method": "r²SCAN", "program": "our DFT code", "energy_above_hull_meV_per_atom": 129, "magnetic_order": "none"}, "notes_on_the_results": {"notes": ["Part of In 5p lies far down, among the s bands, which pull its lower mark down to −10.1 eV, and can pull its centre too, which comes out at −3.04 eV, so neither is given as a value.", "Part of Ge 4p lies far down, among the s bands, which pull its lower mark down to −7.2 eV, so that isn't given as a value.", "Within 1.5 eV of the Fermi level the density of states, per eV and atom and averaged over about 0.1 eV, is highest (1.05) at −1.40 eV. It stays above half of that from −2.03 to −0.38 eV, which reaches beyond those 1.5 eV. Within 1.5 eV of the Fermi level it is lowest (0.15) at +0.30 eV."]}, "run_times": {"this_property": ["Our DFT code, r²SCAN single point with density of states, 2 runs (7 atoms, 486 k-points, 2,816-point k-mesh for the density of states): 66 to 98 s each on 16 vCPUs (Intel Xeon).", "Of these, the runs added for the analysis of the shells (methods run: r²SCAN) used 18 vCPU-minutes.", "Of these, the runs added for the analysis of the Fermi level (methods run: r²SCAN) used 26 vCPU-minutes.", "A calculation may also rest on runs that weren't added for it."]}}